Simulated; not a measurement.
{"formula": "C16H20Cl2N4O4", "space_group": "C2", "property": "Bader charges", "method": {"name": "r²SCAN+rVV10, with Bader's analysis of the density", "program": "our DFT code", "known_error": "In our tests on over 100 crystals, our DFT code's and VASP's mean charges of an element differed by 0.01 e in the median, and by about 0.3 e at most, in perchlorates, where our DFT code's match a calculation with all the electrons."}, "notes": ["Sites are numbered by element in the order of the structure's list, and are given only where an element's atoms differ by 0.05 e or more.", "A Bader charge is not an oxidation state: in a salt it's usually smaller, and in an alloy it also counts how the atoms share the space.", "Our own script averages the atoms' charges, and gives any maximum of the density on a bond between two like atoms of a non-metal or metalloid to those atoms.", "The remaining notes are on the crystal's structure and ground state.", "In a crystal of molecules, the gap in r²SCAN+rVV10 was typically 35 to 45% narrower than by G₀W₀ in our tests."], "structure": {"cell": {"a": 12.986, "b": 7.414, "c": 9.433, "beta": 104.64}, "sites": [["C", "4c", 0.0607, 0, 0.0337], ["C", "4c", 0.0838, 0.9925, 0.1976], ["C", "4c", 0.1194, 0.8756, 0.4199], ["C", "4c", 0.1197, 0.064, 0.433], ["C", "4c", 0.1405, 0.7627, 0.5413], ["C", "4c", 0.1417, 0.1469, 0.5697], ["C", "4c", 0.163, 0.8453, 0.6772], ["C", "4c", 0.1637, 0.034, 0.6909], ["H", "4c", -0.0023, 0.4782, 0.145], ["H", "4c", 0.0952, 0.1245, 0.0017], ["H", "4c", 0.0899, 0.7106, 0.2262], ["H", "4c", 0.0933, 0.2655, 0.2594], ["H", "4c", 0.1064, 0.476, 0.0985], ["H", "4c", 0.1395, 0.6174, 0.5295], ["H", "4c", 0.142, 0.2921, 0.5828], ["H", "4c", 0.178, 0.8514, 0.0096], ["H", "4c", 0.1791, 0.762, 0.7746], ["H", "4c", 0.182, 0.0944, 0.799], ["O", "4c", 0.0757, 0.4815, 0.1839], ["O", "4c", 0.0999, 0.8436, 0.9826], ["N", "4c", 0.097, 0.8383, 0.2722], ["N", "4c", 0.097, 0.131, 0.2912], ["Cl", "4c", 0.1655, 0.4308, 0.911]], "relaxed_in": "r²SCAN+rVV10", "starting_structure": "a measured one from the Crystallography Open Database"}, "values": {"mean_charges_e": {"C": 0.32, "H": 0.33, "O": -1.2, "N": -1.36, "Cl": -0.75}, "charges_of_unlike_sites_e": {"C1": 0.62, "C2": 1.15, "C3": 0.41, "C4": 0.39, "C5": 0.01, "C6": 0.01, "C7": -0.02, "C8": -0.02, "H1": 0.61, "H2": 0.09, "H3": 0.56, "H4": 0.55, "H5": 0.61, "H6": 0.06, "H7": 0.07, "H8": 0.61, "H9": 0.1, "H10": 0.09, "O1": -1.24, "O2": -1.16}, "mean_basin_volumes_Å3": {"C": 9.4, "H": 4.3, "O": 16.6, "N": 14.1, "Cl": 34.2}}, "ground_state": {"method": "r²SCAN+rVV10", "program": "our DFT code", "energy_above_hull_meV_per_atom": 168, "magnetic_order": "none"}, "notes_on_the_results": {"notes": ["The basins leave out 3% of the cell, where the density is under 0.001 electrons per bohr³."]}, "run_times": {"this_property": ["Our DFT code, r²SCAN+rVV10 single point with Bader charges (46 atoms, 100 k-points): 32 s on 16 vCPUs (AMD EPYC)."]}}